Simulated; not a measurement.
{"compound": "HgI2", "formula": "HgI2", "g_per_mol": 454.4, "ligands_with_charges_guessed_from_their_bond_lengths": {"I": "[I-], bound by 1 I"}, "crystal": "The start is a measured structure (Hostettler et al., 2003, Helvetica Chimica Acta 86 1410; COD 1535615). As it's used here, it's in Cmc2_1 and is made of molecules, with 2 HgI2 in a primitive cell.", "method": "Plane-wave PAW DFT in VASP 6.6.1, at 520 eV, without spin–orbit coupling. rev-vdW-DF2 relaxed the crystal, with its cell and in its starting symmetry unless a mode at Γ proved clearly unstable, and the free molecule. r²SCAN-D4, r²SCAN+rVV10 and, in all but the dearest crystals, PBE0-D4 are single points on those structures. The compound is taken to stay this crystal and to evaporate whole: melting, other crystal forms, the loss of a ligand and decomposition weren't calculated, so a value doesn't show that it can be sublimed. Each molecule is in a cube that keeps it over 9 Å from its images, with a dipole correction. The crystal's k-mesh is 4×4×2 for its energies, in a primitive cell of 4.4×4.4×13.7 Å. PBE0's exact exchange is cut off at 7 Å in both phases. No larger or smaller molecule was tried in the vapour. Every method shares rev-vdW-DF2's harmonic vibrations. The crystal has no thermal expansion or disorder, which overstates the entropy of sublimation and the pressure. The gas is ideal, with one conformer and any mirror image. Above its melting point the real pressure is the liquid's, which is lower. The vibrations come from finite differences, of 0.015 Å in the gas and 0.015 Å in the crystal, in a cell of 48 atoms at one k-point, with Phonopy and no dipole–dipole correction. Imaginary modes count as real, and none as under 8 cm⁻¹.", "known_errors": ["In a check against measurements, rev-vdW-DF2 met our marks for enthalpies and temperatures, but missed our mark for changes between like compounds. They're mostly halides, carbonyls, cyclopentadienyls and β-diketonates, with no amide or alkoxide. Some vibrations, single points and gases' shapes were redone after its first scores.", "On 69 measured crystals the enthalpy's mean error was 13% in rev-vdW-DF2, 13% in r²SCAN-D4, 19% in r²SCAN+rVV10 and 11% in PBE0-D4, with biases of +8%, +3%, +17% and +3%. Part of that is the measurements', as two of one compound differ by 13% on average, in the 39 that have several. In rev-vdW-DF2 the change between 92 like pairs was off by 14 kJ/mol (81% of its mean size), with the right sign in 40 of the 53 changes of 10 kJ/mol or more.", "On 29, the kelvins at which a measured pressure is reached were off by 8%, 12%, 8% and 12%, in that order of methods, and the pressures by a mean 1.0, 1.6, 1.0 and 1.7 powers of ten. For the 16 metal-organics, hypothetical packings included, log10 of the calculated pressure over the measured one averaged +1.2, +1.9, +0.1 and +2.4, and 9 M(acac)3's entropies of sublimation were 12 to 20% too high, which r²SCAN+rVV10's high enthalpies offset.", "Hypothetical packings were off by 24% in 25 enthalpies and 15% in 6 temperatures, in rev-vdW-DF2. The worst temperature, ZrBr4's, was off by -44%.", "A second DFT program, our DFT code, repeated 44 early crystals' static energies on the same structures. It differed by a mean 1.5% in r²SCAN+rVV10, but was always lower in rev-vdW-DF2: by 4 to 7% for compounds with carbon, and by up to 18% for halides.", "In small crystals, 680 eV (six tested) or finer grids (five) moved the static energies by 0.6% at most. Another 3 Å on the least vacuum and the mesh's least repeat (eleven) moved them by up to 0.3%, or 2% in SbI3. A larger cell for the vibrations moved six crystals' entropies by up to 1.6%, and their lowest optical modes by up to 7%, but in 39 whose first cell had forces of over 0.04 eV/Å it moved the entropy by up to 6%, and in 17 of those a low mode by 10 to 58%. ", "For a random 30 early molecules of over 35 atoms, a longer search of the gas's shapes, from another seed, gained at most 0.6 kJ/mol (0.3% of the static energy). "], "spin": {"net_unpaired_electrons": "0", "about": "No other spin of the crystal's own molecule was calculated."}, "sublimation": [{"change": "HgI2, crystal → HgI2, gas", "static_energy_kJ_per_mol": {"rev-vdW-DF2": 87.0, "r²SCAN-D4": 76.9, "r²SCAN+rVV10": 89.9, "PBE0-D4": 96.6, "range": "19.7 kJ/mol, 22% of their mean size"}, "enthalpy_at_298_K_kJ_per_mol": {"rev-vdW-DF2": 83.3, "r²SCAN-D4": 73.2, "r²SCAN+rVV10": 86.3, "PBE0-D4": 93.0, "range": "19.8 kJ/mol, 24% of their mean size"}, "entropy_at_298_K_and_1_bar_J_per_mol_K": 148, "zero_point_change_kJ_per_mol": -0.7}], "vapour_pressure_over_the_crystal": {"°C": [25, 100, 150, 200], "log10_Pa": {"rev-vdW-DF2": [-1.9, 1.0, 2.4, 3.5], "r²SCAN-D4": [-0.1, 2.5, 3.7, 4.6], "r²SCAN+rVV10": [-2.4, 0.6, 2.0, 3.1], "PBE0-D4": [-3.6, -0.3, 1.2, 2.4], "range": [3.5, 2.8, 2.5, 2.2]}, "K_at_which_it_is_133_Pa_(1_Torr)": {"rev-vdW-DF2": 412, "r²SCAN-D4": 361, "r²SCAN+rVV10": 426, "PBE0-D4": 460, "range": "99 K, 24% of their mean size"}}, "parts_of_the_first_static_energy_kJ_per_mol": {"parting_the_rigid_molecules_in_rev-vdW-DF2": 95.6, "their_relaxing_in_the_gas_in_rev-vdW-DF2": -8.6, "the_D4_term_of_r²SCAN-D4": 31.5, "the_D4_term_of_PBE0-D4": 83.4}, "in_rev-vdW-DF2": {"mean_bonds_Å": {"measured": {"Hg–I": 2.629}, "relaxed_crystal": {"Hg–I": 2.702}, "gas": {"Hg–I": 2.6}}, "crystal": {"density_g_per_cm3": 6.444, "short_contacts_between_molecules_Å": {"I···I": 3.86, "Hg···I": 3.43}, "lowest_optical_modes_at_Γ_cm-1": "10 18 20 22 29 40 40 46 46 50 52 121", "space_group": "Cmc2_1", "hall_symbol": "C 2c -2", "cell_Å_and_degrees": [4.597, 7.454, 13.668, 90.0, 90.0, 90.0], "fractional_sites": "Hg 0.5000 0.8482 0.0038; I 0.5000 0.5844 0.1395; I 0.5000 0.1122 0.8685"}, "gas": {"HgI2": {"search": "The learned potential OrbMol-v2 relaxed 8 shaken starts, with any groups turned, and no other isomer tried. DFT relaxed the shape that it has in the crystal's start, and the potential's lowest. They ended within 0.3 kJ/mol.", "ligand_atoms_at_bonding_distance": "Hg has 2 I", "dipole_D": 0.0, "symmetry_within_0.3_Å": {"symmetry_number": 2}, "lowest_modes_cm-1": "49 49 147 220", "structure_Å": "Hg 0.000 0.000 0.000; I -1.510 1.456 -1.537; I 1.510 -1.455 1.537"}}}, "run_times": ["r²SCAN single point on a molecule, to choose its spin, in VASP (3 atoms): 34 s on 16 vCPUs (AMD EPYC).", "rev-vdW-DF2 relaxation of a crystal and its cell in VASP (6 atoms): 58 s on 16 vCPUs (AMD EPYC).", "rev-vdW-DF2 force constants of a crystal by finite differences in VASP (48 atoms): 994 s on 16 vCPUs (AMD EPYC).", "phonons and free energies from the force constants, in Phonopy (6 atoms): 2 s on 4 vCPUs (AMD EPYC).", "single points on a crystal, up to r²SCAN+rVV10, in VASP (6 atoms): 58 s on 16 vCPUs (AMD EPYC).", "single points on a crystal, up to PBE0, in VASP (6 atoms): 255 s on 16 vCPUs (AMD EPYC).", "rev-vdW-DF2 single point on a molecule in its crystal's shape, in VASP (3 atoms): 38 s on 16 vCPUs (AMD EPYC).", "a search of a molecule's shapes, with the learned potential OrbMol-v2 (3 atoms): 14 s on 8 vCPUs (AMD EPYC).", "rev-vdW-DF2 relaxation of a molecule in VASP, 2 runs (3 atoms): 94 to 107 s each on 16 vCPUs (AMD EPYC).", "rev-vdW-DF2 force constants of a molecule by finite differences in VASP (3 atoms): 698 s on 16 vCPUs (AMD EPYC).", "single points on a molecule, up to r²SCAN+rVV10, in VASP (3 atoms): 118 s on 16 vCPUs (Intel Xeon).", "single points on a molecule, up to PBE0, in VASP (3 atoms): 72 s on 16 vCPUs (AMD EPYC)."]}